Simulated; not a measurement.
{"formula": "W2N", "space_group": "P6_3/mmc", "property": "surface energy and work function", "of": {"face": "(0 0 0 1)", "termination": "half a plane of N, with W at 1.43 Å beneath it as cut"}, "method": {"name": "r²SCAN on a slab", "program": "dft", "known_error": "In our r²SCAN tests, work functions were 0.2 eV too low on average and up to 0.7 (37 faces of 16 crystals), and five elements' mean surface energies within 21% of measurement; compounds' are untested."}, "notes": ["The surface stress is rough: in our test on one face of a metal, it went from 0.8 to 1.9 N/m with the mesh and the thickness.", "The cut leaves half of one plane on each side, and a face that ends in a whole plane can have very different values.", "The cut breaks 42.6 W–N (2.18 Å) and 14.2 W–W (2.86 Å) bonds per nm², for the two new faces together.", "The slab is bare and stoichiometric. A learned potential (PET-OMat) chose its cut and starting positions, from which r²SCAN relaxed it. A reconstruction may have been missed, and no other thickness was tried.", "The values leave out spin–orbit coupling."], "caution": "Some of these results are doubtful; see the notes after them.", "structure": {"cell": {"a": 2.85, "c": 10.33}, "sites": [["W", "4f", "1/3", "2/3", 0.6118], ["N", "2c", "1/3", "2/3", 0.25]], "relaxed_in": "r²SCAN", "starting_structure": "a calculated one from the Alexandria database", "slab": {"atoms": 24, "thickness_A": 20.7, "surface_cell": {"a": 2.85, "b": 4.94, "gamma": 90.0}}}, "values": {"surface_energy_J_per_m2": 2.47, "work_function_eV": 5.73, "tensile_surface_stress_averaged_over_directions_N_per_m": 0.8, "outer_atoms_move_out_from_slab_middle_A": {"N": -0.32}}, "ground_state": {"method": "r²SCAN", "program": "dft", "energy_above_hull_meV_per_atom": 72, "magnetic_order": "none"}, "notes_on_the_results": {"notes": ["The crystal itself has a stress across the face that comes to 0.4 N/m, so the surface stress may be off by about as much."]}, "run_times": {"this_property": ["The learned potential PET-OMat, first guess at the structure, which DFT may not use (6 atoms): 10 s on 4 vCPUs (AMD EPYC).", "The learned potential PET-OMat, screening and relaxations of candidate slabs, 3 runs (at most 112 atoms): from 46 s (1 face) to 3.4 min (13 faces) on 16 vCPUs (AMD EPYC), summing to 5.1 min.", "r²SCAN relaxation in a fixed cell, 3 runs (cell with vacuum): from 83 s (30 atoms, 52 k-points, 6 steps) to 6.3 min (24 atoms, 104 k-points, 7 steps) on 16 vCPUs, summing to 12 min.", "r²SCAN single point, 4 runs: from 9 s (12 atoms, 1,463 k-points) to 1.7 min (24 atoms, 209 k-points, cell with vacuum) on 16 vCPUs, summing to 3.2 min.", "r²SCAN single point, 2 runs (6 atoms, 3,078 k-points): 43 to 61 s each on 4 vCPUs (AMD EPYC).", "Together these used 5.6 vCPU-hours.", "These runs were for 3 cuts of its faces together."]}}